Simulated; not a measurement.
{"formula": "Rb2SrCaCl6", "space_group": "P2_1/c", "property": "orbital make-up of the electronic states", "method": {"name": "r²SCAN+rVV10, with Löwdin's projections of the states", "program": "our DFT code", "known_error": "In our tests on 61 crystals, our DFT code and VASP agreed within 0.05 eV on a centre and 1 point on a share nine times in ten, but another choice of orbitals often changes a share by 10 to 60% of itself, and typically moves a centre by 0.1 eV, or by 0.3 for an early metal's d and 0.7 for a metal's p."}, "notes": ["Our DFT code projects the states on free atoms' orbitals, made orthogonal by Löwdin's method, and our own script averages over energy, so counts and shares are approximate.", "A shell's centre is the mean energy of the middle 80% of its filled states, over all its element's atoms, and its marks are the means around their 10% and 90% points. Its count includes its share of the bonds, so a formally empty shell has one too.", "Energies are from the valence-band top, and states are counted down to −17 eV. A shell may have gaps between its marks, so its centre is a mean and needn't be a level. Weight in a distant band can pull a mark far out, and the centre too.", "The shares of the highest filled and the lowest empty state are means over any states that are degenerate with them. Those within 0.3 eV can differ, since a flatter band nearby can outweigh that state.", "The empty d shells of Sr and Ca are projected on for the shares, and not for the counts.", "The d shells of Sr and Ca are wide enough to take in part of the neighbours' states, so their weight in the filled states can be too high.", "These states are calculated without spin–orbit coupling, which would split Rb 4p.", "The remaining notes are on the crystal's structure and ground state.", "The gap of a halide in r²SCAN+rVV10 is typically 25 to 35% too narrow, by our tests."], "caution": "Some of these results are doubtful; see the notes after them.", "structure": {"cell": {"a": 7.417, "b": 7.785, "c": 13.025, "beta": 124.5}, "sites": [["Rb", "4e", 0.2719, 0.0673, 0.7506], ["Sr", "2a", 0, 0, 0], ["Ca", "2d", 0.5, 0, 0.5], ["Cl", "4e", 0.165, 0.0236, 0.2569], ["Cl", "4e", 0.2487, 0.6936, 0.0466], ["Cl", "4e", 0.3594, 0.2064, 0.048]], "relaxed_in": "r²SCAN+rVV10", "starting_structure": "a calculated one from the Alexandria database"}, "values": {"filled_shells": {"Rb 4p": {"electrons_per_atom": 6.0, "centre_eV": -8.07, "lower_mark_eV": -8.1, "upper_mark_eV": -8.0}, "Cl 3p": {"electrons_per_atom": 5.8, "centre_eV": -0.67, "lower_mark_eV": -1.4, "upper_mark_eV": -0.1}}, "shares_within_0.3_eV_of_the_valence_band_top_percent": {"Cl 3p": 98, "Sr 4d": 1, "the rest": 1}, "shares_within_0.3_eV_of_the_conduction_band_bottom_percent": {"Cl 3p": 2, "Ca 3d": 1, "the rest": 97}, "shares_of_the_highest_filled_state_percent": {"Cl 3p": 98, "the rest": 1}, "shares_of_the_lowest_empty_state_percent": {"the rest": 100}}, "ground_state": {"method": "r²SCAN+rVV10", "program": "our DFT code", "energy_above_hull_meV_per_atom": 19, "magnetic_order": "none"}, "notes_on_the_results": {"notes": ["The highest energy at which Rb 4p holds most of the states is −8.00 eV, and the next band begins 6.00 eV above that.", "The rest of the states lies in shells that aren't named, such as most elements' outer s, or in no orbital, as between the atoms. At the conduction-band bottom it is so large that the named shells are a poor description. Most metals' empty p shells aren't projected on, so their neighbours' counts and shares take in part of that weight."]}, "run_times": {"this_property": ["Our DFT code, r²SCAN+rVV10 single point with density of states, 2 runs (20 atoms, 48 k-points, 336-point k-mesh for the density of states): 42 to 80 s each on 16 vCPUs.", "Of these, the runs added for the analysis of the shells (methods run: r²SCAN+rVV10) used 21 vCPU-minutes.", "Of these, the runs added for the analysis of the band edges (methods run: r²SCAN+rVV10) used 11 vCPU-minutes.", "A calculation may also rest on runs that weren't added for it."]}}